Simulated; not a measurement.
{"formula": "Cs2Pb(CO3)2", "space_group": "R-3m", "property": "refractive index and optical absorption", "method": {"name": "r²SCAN by independent particles, moved to HSE06's gap, without excitons, local fields, phonons or spin–orbit coupling", "program": "dft", "known_error": "In our tests on 54 crystals with direct gaps over 1.2 eV, it missed the refractive index measured below the gap by 3% on average, while Abbe numbers were about a quarter too high, and absorption near the edge was often only half the measured."}, "notes": ["Local fields, which are strong in a molecule or a molecular ion, would lower the index most along its bonds, and can halve the birefringence, though they hardly changed a carbonate's. If p, d or f levels of Pb form a band edge, spin–orbit coupling mixes them, which can brighten a weak or forbidden transition, though not one that parity forbids, and can shrink the spread between polarisations.", "The onsets share the error of HSE06's gap. In our tests on 56 compounds of Tl, Pb or Bi, HSE06 without spin–orbit coupling missed the measured gap by 0.5 eV on average, and was usually too wide.", "Coordinates of k are in the reciprocal axes of the conventional cell.", "The remaining notes are on the crystal's structure and ground state.", "The gap in r²SCAN is typically 20 to 30% too narrow, by our tests.", "With spin–orbit coupling a gap in r²SCAN is usually too narrow, so it needn't be nearer the real one than the gap without."], "caution": "Some of these results are doubtful; see the notes after them.", "values": {"refractive_index_at_long_wavelengths": 1.73, "electronic_permittivity": 3.01, "refractive_index_at_589_nm": 1.76, "refractive_index_at_589_nm_by_polarisation": {"across c": 1.81, "along c": 1.65}, "birefringence_at_long_wavelengths": 0.152, "birefringence_at_589_nm": 0.165, "abbe_number": 40, "onset_of_direct_absorption_at_1_per_μm_eV": 5.55, "onset_above_band_gap_eV": 0.34, "onset_of_direct_absorption_at_10_per_μm_eV": 5.79, "direct_absorption_at_589_nm_per_μm": 0, "efficiency_of_an_ideal_solar_cell_0.5_μm_thick_by_direct_absorption_percent": 0.0}, "structure": {"cell": {"a": 5.794, "c": 20.062}, "sites": [["Cs", "6c", 0, 0, 0.2116], ["Pb", "3a", 0, 0, 0], ["C", "6c", 0, 0, 0.4073], ["O", "18h", 0.1288, 0.8712, 0.5919]], "relaxed_in": "r²SCAN", "starting_structure": "a calculated one, made by putting other elements into a structure from the Materials Project or the Crystallography Open Database and relaxing it with the learned potential PET-OMat"}, "ground_state": {"method": "r²SCAN", "program": "dft", "energy_above_hull_meV_per_atom": 31, "magnetic_order": "none"}, "notes_on_the_results": {"notes": ["Every transition is moved up by 1.11 eV, which makes the least direct gap 5.44 eV, as in HSE06. The band gap in HSE06 is 5.21 eV, and without phonons nothing is absorbed between the two.", "The transition across r²SCAN's least direct gap, at the zone-boundary point k = (0.5, 0, 0.5), is weak: its Kane energy 2|p|²/m is 0.13 eV, as a mean over polarisations (0.19 across c and 0.00 along c). That is summed over the 2 transitions within about 0.03 eV of the lowest. The first transition at that point whose mean Kane energy is 1 eV or more lies 0.29 eV higher.", "Some polarisation reaches 1 per μm at 5.50 eV, and at 5.80 eV all of them do, a spread of 0.29 eV. By axis, it is first reached at 5.50 eV across c and 5.80 eV along c.", "Up to 12 eV, the mean ε₂, smoothed by 0.1 eV, has peaks of 2.4 at 6.2 eV, 3.4 at 6.9 eV, 2.9 at 8.8 eV and 2.5 at 10.4 eV.", "Spin–orbit coupling, which is left out, narrows the least direct gap by 0.49 eV, and may move the onsets by as much."]}, "run_times": {"this_property": ["HSE06 single point with band energies (11 atoms, 25 k-points, bands at 4 k-points): 7 s on 16 vCPUs (Intel Xeon).", "r²SCAN single point with independent-particle optics (11 atoms, 108 k-points, 78 bands, k·p interpolation between the k-points): 36 s on 4 vCPUs (Intel Xeon).", "r²SCAN single point with independent-particle optics (11 atoms, 108 k-points, 1 k-point for the optics, 22 empty bands): 13 s on 4 vCPUs (Intel Xeon).", "Together these used 5.1 vCPU-minutes."]}}